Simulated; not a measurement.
{"formula": "Ba3AlF9", "space_group": "Pnma", "property": "Bader charges", "method": {"name": "r²SCAN, with Bader's analysis of the density", "program": "our DFT code", "known_error": "In our tests on over 100 crystals, our DFT code's and VASP's mean charges of an element differed by 0.01 e in the median, and by about 0.3 e at most, in perchlorates, where our DFT code's match a calculation with all the electrons."}, "notes": ["A Bader charge is not an oxidation state: in a salt it's usually smaller, and in an alloy it also counts how the atoms share the space.", "Our own script averages the atoms' charges, and gives any maximum of the density on a bond between two like atoms of a non-metal or metalloid to those atoms.", "The remaining notes are on the crystal's structure and ground state.", "The gap of a halide in r²SCAN is typically 25 to 35% too narrow, by our tests."], "values": {"mean_charges_e": {"Ba": 1.74, "Al": 2.63, "F": -0.87}, "mean_basin_volumes_Å3": {"Ba": 23.4, "Al": 3.0, "F": 14.9}}, "structure": {"cell": {"a": 10.072, "b": 5.543, "c": 14.835}, "sites": [["Ba", "4c", 0.053, 0.25, 0.1015], ["Ba", "4c", 0.1699, 0.25, 0.5429], ["Ba", "4c", 0.2653, 0.25, 0.8202], ["Al", "4c", 0.4788, 0.25, 0.1682], ["F", "4c", 0.1381, 0.25, 0.275], ["F", "4c", 0.3281, 0.25, 0.1011], ["F", "4c", 0.3601, 0.25, 0.6523], ["F", "8d", 0.0458, 0.0179, 0.4071], ["F", "8d", 0.0812, 0.5192, 0.7413], ["F", "8d", 0.1491, 0.0032, 0.9567]], "relaxed_in": "r²SCAN", "starting_structure": "a measured one from the Crystallography Open Database"}, "ground_state": {"method": "r²SCAN", "program": "our DFT code", "energy_above_hull_meV_per_atom": 8, "magnetic_order": "none"}, "run_times": {"this_property": ["Our DFT code, r²SCAN single point with Bader charges (52 atoms, 48 k-points): 29 s on 16 vCPUs (AMD EPYC)."]}}